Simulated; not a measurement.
{"material": "amorphous SiO₂/largely crystalline HfO₂ with an oxide layer of 75% Mg and 25% Y", "family": "dipole layers between amorphous silica and largely crystalline hafnia", "design": {"dopant": "Mg", "codopant": "Y", "share": 25}, "added_cations_1e14_per_cm2": {"Mg": 5.44, "Y": 1.81}, "method": "Learned potentials made this structure. NEP89 quenched the two films, and PET-MAD relaxed them, and then, with every mass set to 25 u, melted the middle of the stack at 5000 K, held it at 3200 K for 4.5 ps, cooled it to 1400 K in 9 ps and then to 100 K, and relaxed it. r²SCAN at 500 eV (PAW, Γ point, dipole correction) then relaxed it for up to 12 steps, towards 0.12 eV/Å. Atoms tagged 0 stayed where the potentials put them, and those tagged 2 moved as one body. The undoped stacks' and crystalline oxides' values were calculated beforehand in the DFT code, with the same PAW files. A threshold shift is the vacuum step of a blank, which is the same stack with a layer of HfO₂, less this stack's.", "check_against_measurements": "This method missed its check: for six elements, differences between mean shifts were 0.32 V off, where 0.25 was allowed and predicting no change gives 0.44. That supports a large change's direction, and not its size. The other quantities are unchecked. Measured with Y alone, in other stacks: −0.14 V for 0.1 nm of its oxide, and −0.22 V for 0.7 nm (Zheng et al., IEEE Transactions on Electron Devices, 2022).", "limits": "There is no silicon channel, gate metal or fixed charge, and the layer was put at the interface by hand. The potentials have no explicit long-range electrostatics. PET-MAD's energies favour large dipoles more than r²SCAN's do, so it probably exaggerates differences between layers. The slab's free faces can set its gap. The melt's height is fixed by an assumed volume for each oxide, which the added thickness mostly repeats.", "note": "This is one small glass. Its step scatters from glass to glass by 0.6 to 1.2 V, depending on the layer, so only the mean of many is a prediction. A state's shares are as the DFT code divides it among the atoms, and another division would give other shares.", "zero_of_the_shifts": "The blank only adds HfO₂ to HfO₂, which should shift nothing, yet its vacuum step lies 0.26 ± 0.05 V from that of the stack with no layer, for an unknown cause. So the zero of these shifts is unsure by about that much, and those from the blank were mostly more negative than the measured ones.", "threshold_shift_of_all_cells_V": {"mean": -0.3, "standard_error": 0.068, "cells": 128, "mean_from_the_stack_with_no_layer": -0.035}, "r2SCAN": {"vacuum_step_hafnia_less_silica_eV": -1.996, "slab_gap_eV": 3.401, "highest_filled_state_shares": {"O": 0.94, "Si": 0.04, "Hf": 0.0, "Y": 0.0, "Mg": 0.01}, "lowest_empty_state_shares": {"O": 0.4, "Si": 0.0, "Hf": 0.59, "Y": 0.0, "Mg": 0.0}, "threshold_shift_V": 0.09, "largest_force_left_eV_per_angstrom": 0.222, "dopants": {"Mg": {"effective_coordination_number": 4.25, "oxygen_bond_angstrom": 2.025, "share_of_its_oxygens_on_Si": 0.65, "share_of_its_oxygens_on_Hf": 0.45}, "Y": {"effective_coordination_number": 5.49, "oxygen_bond_angstrom": 2.292, "share_of_its_oxygens_on_Si": 0.58, "share_of_its_oxygens_on_Hf": 0.5}}, "Si_O_Si_bridges": 40, "oxygens_on_one_Si": 16, "O_O_bonds": 0}, "structure_from_the_learned_potentials": {"cell_angstrom": [10.5, 10.5, 29.0], "elements": "O O O O O Si O Si O O O O Si O Si O Si O Si O O O O Si O Si Si Si O Si O O O Si O Si Si O Si Si O O Si O O Si O Si O O O O O O O Si Si O O O O Si O O O O O O Si O O Si O Hf O O O O Hf Hf O O Hf O O Hf O O Hf O Hf O O O O O Hf O Hf O O O O O O O Hf O O O Hf Hf Hf O O Hf O Hf Hf O O O Hf Hf Hf O O O O O O Hf Hf Hf O O Hf O O O O O O Hf O O O O Y Mg O Y Mg O O Mg Mg Mg O O Mg", "tags": "00010111010101100110000000010110111000000010110111001100010111111011110112222121121122112121222212112222122121122112121222111122211211121111121211111111111111111", "positions_angstrom": [[1.98, 3.914, 8.254], [7.871, 2.614, 8.372], [5.545, 5.747, 6.876], [5.341, 8.432, 10.833], [4.013, 0.08, 6.296], [1.434, 1.279, 12.414], [3.646, 5.732, 10.283], [1.876, 6.989, 16.658], [9.98, 6.447, 5.494], [1.666, 2.901, 15.064], [4.756, 4.007, 8.644], [7.144, 5.987, 12.788], [0.583, 4.335, 8.984], [7.333, 9.759, 9.785], [4.611, 9.677, 11.602], [0.914, 9.46, 9.234], [7.845, 2.907, 6.757], [0.317, 2.395, 12.941], [2.04, 10.489, 9.847], [8.814, 4.104, 6.236], [8.344, 1.584, 5.922], [6.611, 7.559, 8.553], [1.002, 4.284, 5.84], [5.262, 9.753, 6.912], [1.362, 9.98, 6.72], [8.335, 0.04, 6.444], [10.143, 5.045, 6.335], [0.36, 3.485, 14.178], [5.351, 8.254, 6.288], [7.425, 6.948, 14.097], [1.507, 0.194, 13.601], [2.798, 0.661, 8.548], [8.467, 10.07, 12.211], [7.539, 0.178, 11.115], [2.908, 1.97, 12.182], [9.176, 7.733, 6.133], [5.084, 4.227, 7.074], [10.095, 8.07, 7.429], [2.203, 3.553, 6.666], [0.196, 9.522, 7.785], [6.27, 3.27, 6.506], [4.989, 9.603, 8.499], [3.767, 3.303, 12.433], [9.394, 0.018, 7.699], [8.212, 1.579, 10.646], [4.929, 4.719, 10.095], [2.123, 1.965, 6.361], [2.345, 5.645, 11.233], [0.468, 5.017, 13.705], [6.295, 5.536, 10.352], [6.756, 10.362, 6.783], [8.835, 9.25, 5.515], [1.517, 5.432, 16.249], [4.209, 9.593, 13.144], [10.26, 2.956, 9.156], [2.582, 0.539, 6.948], [6.294, 7.138, 7.006], [3.262, 9.936, 10.74], [7.734, 7.048, 6.325], [8.911, 6.581, 11.091], [8.335, 4.105, 10.74], [7.691, 5.586, 11.224], [8.804, 6.52, 14.794], [2.82, 4.625, 12.476], [1.108, 0.841, 10.888], [10.331, 5.324, 7.937], [4.821, 3.543, 11.232], [1.038, 5.042, 10.408], [8.681, 2.828, 9.765], [4.4, 3.034, 13.88], [3.7, 4.014, 6.258], [6.086, 8.806, 9.43], [8.859, 2.158, 19.867], [1.847, 7.217, 21.978], [5.344, 0.534, 23.506], [0.096, 0.848, 21.679], [5.343, 3.341, 23.444], [5.131, 2.169, 16.052], [8.847, 1.967, 21.973], [5.404, 1.14, 17.734], [0.221, 1.732, 17.864], [1.844, 0.534, 23.501], [3.376, 3.578, 19.293], [7.25, 1.255, 14.478], [5.348, 8.594, 23.452], [5.348, 7.218, 21.982], [3.287, 2.255, 17.718], [6.927, 10.225, 17.379], [3.597, 9.883, 23.077], [1.868, 7.262, 19.935], [0.098, 9.885, 23.075], [9.502, 0.245, 15.76], [3.596, 0.849, 21.686], [8.847, 5.782, 23.503], [5.342, 5.781, 23.506], [7.1, 8.626, 21.501], [2.056, 0.672, 18.115], [0.096, 6.101, 21.684], [8.907, 0.64, 17.573], [5.17, 7.506, 19.896], [1.845, 5.781, 23.499], [3.596, 6.101, 21.683], [1.843, 3.342, 23.438], [7.096, 6.102, 21.69], [4.061, 5.236, 15.288], [3.59, 3.371, 21.488], [0.094, 4.63, 23.068], [5.489, 2.362, 19.464], [0.096, 8.622, 21.498], [9.214, 4.318, 18.414], [0.158, 3.225, 19.327], [3.592, 4.631, 23.07], [5.345, 1.967, 21.977], [6.598, 5.246, 18.95], [3.192, 7.388, 17.575], [7.098, 9.884, 23.082], [4.784, 9.924, 15.635], [1.845, 1.966, 21.97], [6.998, 7.098, 19.316], [1.85, 8.592, 23.447], [8.845, 3.343, 23.442], [0.091, 3.372, 21.485], [3.517, 3.453, 15.882], [5.596, 5.661, 16.633], [0.128, 8.23, 19.288], [9.432, 9.694, 18.708], [7.094, 3.375, 21.491], [7.096, 0.852, 21.692], [8.848, 8.594, 23.455], [7.138, 4.617, 16.219], [2.069, 0.026, 16.302], [7.094, 4.632, 23.074], [7.397, 3.41, 19.194], [3.413, 8.43, 19.296], [8.92, 7.187, 19.84], [8.851, 0.535, 23.503], [6.341, 8.866, 15.956], [1.936, 2.056, 19.863], [6.459, 7.457, 17.451], [6.05, 6.933, 15.032], [7.413, 2.178, 17.575], [3.605, 8.625, 21.496], [1.684, 4.494, 19.104], [8.848, 7.22, 21.983], [1.672, 9.614, 19.251], [2.127, 7.676, 15.189], [1.777, 6.831, 12.133], [0.451, 7.385, 17.443], [9.687, 5.348, 16.345], [10.374, 6.29, 12.244], [5.869, 0.355, 11.662], [5.279, 0.968, 14.0], [0.765, 0.971, 15.28], [9.583, 3.368, 15.201], [4.286, 4.476, 17.703], [8.538, 10.366, 14.046], [2.836, 9.455, 14.701], [2.278, 5.981, 14.138], [7.492, 8.657, 14.291], [4.078, 10.286, 18.529], [7.577, 2.836, 15.555]]}, "structure_after_r2SCAN": {"cell_angstrom": [10.5, 10.5, 29.0], "elements": "O O O O O Si O Si O O O O Si O Si O Si O Si O O O O Si O Si Si Si O Si O O O Si O Si Si O Si Si O O Si O O Si O Si O O O O O O O Si Si O O O O Si O O O O O O Si O O Si O Hf O O O O Hf Hf O O Hf O O Hf O O Hf O Hf O O O O O Hf O Hf O O O O O O O Hf O O O Hf Hf Hf O O Hf O Hf Hf O O O Hf Hf Hf O O O O O O Hf Hf Hf O O Hf O O O O O O Hf O O O O Y Mg O Y Mg O O Mg Mg Mg O O Mg", "tags": "00010111010101100110000000010110111000000010110111001100010111111011110112222121121122112121222212112222122121122112121222111122211211121111121211111111111111111", "positions_angstrom": [[1.98, 3.914, 8.254], [7.871, 2.614, 8.372], [5.545, 5.747, 6.876], [5.369, 8.414, 10.82], [4.013, 0.08, 6.296], [1.444, 1.226, 12.298], [3.691, 5.706, 10.323], [2.386, 6.608, 16.427], [9.98, 6.447, 5.494], [1.955, 2.651, 14.891], [4.756, 4.007, 8.644], [7.13, 5.921, 12.669], [0.583, 4.335, 8.984], [7.336, 9.772, 9.686], [4.646, 9.666, 11.576], [0.914, 9.46, 9.234], [7.845, 2.907, 6.757], [0.455, 2.457, 12.743], [2.059, 10.46, 9.818], [8.814, 4.104, 6.236], [8.344, 1.584, 5.922], [6.611, 7.559, 8.553], [1.002, 4.284, 5.84], [5.262, 9.753, 6.912], [1.362, 9.98, 6.72], [8.335, 0.04, 6.444], [10.143, 5.045, 6.335], [0.639, 3.288, 14.124], [5.351, 8.254, 6.288], [7.637, 6.897, 13.869], [1.302, 0.094, 13.451], [2.798, 0.661, 8.548], [8.613, 9.94, 12.005], [7.62, 0.129, 11.029], [2.968, 1.805, 12.078], [9.176, 7.733, 6.133], [5.084, 4.227, 7.074], [10.095, 8.07, 7.429], [2.203, 3.553, 6.666], [0.196, 9.522, 7.785], [6.27, 3.27, 6.506], [4.989, 9.603, 8.499], [3.838, 3.128, 12.326], [9.394, 0.018, 7.699], [8.241, 1.566, 10.638], [4.978, 4.703, 10.081], [2.123, 1.965, 6.361], [2.359, 5.543, 11.215], [0.64, 4.882, 13.889], [6.357, 5.513, 10.262], [6.756, 10.362, 6.783], [8.835, 9.25, 5.515], [2.305, 5.029, 15.985], [4.268, 9.574, 13.136], [10.26, 2.956, 9.156], [2.582, 0.539, 6.948], [6.294, 7.138, 7.006], [3.256, 9.878, 10.748], [7.734, 7.048, 6.325], [9.011, 6.52, 11.129], [8.36, 4.07, 10.72], [7.756, 5.551, 11.146], [9.125, 6.428, 14.335], [2.862, 4.447, 12.412], [1.099, 0.849, 10.778], [10.331, 5.324, 7.937], [4.891, 3.477, 11.163], [1.061, 4.987, 10.403], [8.7, 2.808, 9.748], [4.514, 2.819, 13.741], [3.7, 4.014, 6.258], [6.089, 8.806, 9.408], [9.315, 1.641, 19.516], [2.327, 6.698, 21.667], [5.824, 0.015, 23.195], [0.576, 0.328, 21.369], [5.823, 2.822, 23.133], [5.641, 2.174, 15.852], [9.327, 1.448, 21.662], [5.814, 0.863, 17.389], [0.702, 1.351, 17.544], [2.324, 0.015, 23.19], [3.877, 3.154, 19.028], [7.609, 1.134, 14.205], [5.828, 8.075, 23.141], [5.828, 6.699, 21.672], [3.747, 1.906, 17.406], [7.38, 9.929, 17.47], [4.077, 9.364, 22.766], [2.377, 6.82, 19.629], [0.578, 9.366, 22.765], [9.682, -0.053, 15.701], [4.076, 0.33, 21.375], [9.327, 5.263, 23.192], [5.822, 5.262, 23.195], [7.58, 8.107, 21.19], [2.562, 0.261, 17.841], [0.576, 5.582, 21.373], [9.279, 0.31, 17.581], [5.628, 7.045, 19.595], [2.325, 5.262, 23.188], [4.076, 5.582, 21.372], [2.323, 2.822, 23.128], [7.576, 5.583, 21.38], [4.719, 5.0, 15.085], [4.07, 2.852, 21.178], [0.574, 4.111, 22.757], [5.895, 2.006, 19.252], [0.576, 8.102, 21.187], [9.655, 3.916, 18.202], [0.632, 2.824, 19.011], [4.072, 4.112, 22.759], [5.825, 1.448, 21.666], [7.116, 4.918, 18.665], [3.71, 7.081, 17.276], [7.578, 9.365, 22.771], [5.462, 9.989, 15.726], [2.325, 1.447, 21.659], [7.515, 6.779, 19.092], [2.33, 8.073, 23.136], [9.325, 2.824, 23.131], [0.571, 2.853, 21.174], [3.839, 3.377, 15.714], [6.067, 5.429, 16.472], [0.617, 7.756, 19.0], [9.896, 9.202, 18.458], [7.574, 2.856, 21.18], [7.576, 0.333, 21.381], [9.328, 8.074, 23.144], [7.701, 4.52, 15.961], [2.383, -0.259, 15.988], [7.574, 4.113, 22.764], [7.841, 3.062, 18.955], [3.903, 8.062, 19.027], [9.443, 6.68, 19.567], [9.331, 0.016, 23.192], [6.908, 8.74, 15.879], [2.399, 1.592, 19.568], [7.114, 7.204, 17.249], [6.404, 6.89, 14.969], [7.779, 1.903, 17.337], [4.085, 8.106, 21.185], [2.155, 4.05, 18.838], [9.328, 6.701, 21.672], [2.114, 9.164, 18.92], [2.398, 7.41, 15.0], [1.814, 6.689, 12.188], [0.906, 6.829, 17.174], [9.878, 5.137, 16.011], [10.344, 6.236, 12.494], [5.944, 0.296, 11.625], [5.594, 0.86, 13.938], [0.92, 0.88, 15.39], [9.909, 3.04, 15.166], [4.734, 4.229, 17.553], [8.931, 10.278, 13.813], [2.645, 9.242, 14.291], [2.508, 5.773, 13.946], [7.801, 8.576, 14.08], [4.49, 9.947, 18.307], [7.858, 2.615, 15.406]]}, "run_times": ["melt and quench of 2 cells with the learned potential PET-MAD, 64 runs (161 atoms): 2,203 to 5,291 s each on 4 vCPUs (AMD EPYC, Intel Xeon).", "r²SCAN relaxation, 128 runs (161 atoms): 107 to 1,640 s each on 16 vCPUs (AMD EPYC, Intel Xeon).", "HSE06 single point, 4 runs (161 atoms): 355 to 599 s each on 16 vCPUs (AMD EPYC)."]}